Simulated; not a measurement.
{"formula": "CaLa3Y3Se8", "space_group": "R-3m", "property": "Bader charges", "method": {"name": "r²SCAN+rVV10, with Bader's analysis of the density", "program": "our DFT code", "known_error": "In our tests on over 100 crystals, our DFT code's and VASP's mean charges of an element differed by 0.01 e in the median, and by about 0.3 e at most, in perchlorates, where our DFT code's match a calculation with all the electrons."}, "notes": ["Sites are numbered by element in the order of the structure's list, and are given only where an element's atoms differ by 0.05 e or more.", "A Bader charge is not an oxidation state: in a salt it's usually smaller, and in an alloy it also counts how the atoms share the space.", "Our own script averages the atoms' charges, and gives any maximum of the density on a bond between two like atoms of a non-metal or metalloid to those atoms.", "Electrons between the atoms, as in an electride, count as an atom's unless the density has a maximum there."], "values": {"mean_charges_e": {"Ca": 1.45, "La": 1.6, "Y": 1.82, "Se": -1.46}, "charges_of_unlike_sites_e": {"Se1": -1.58, "Se2": -1.42}, "mean_basin_volumes_Å3": {"Ca": 13.4, "La": 23.1, "Y": 15.8, "Se": 34.7}}, "structure": {"cell": {"a": 8.272, "c": 20.679}, "sites": [["Ca", "3a", 0, 0, 0], ["La", "9d", 0.5, 0, 0.5], ["Y", "9e", 0.5, 0, 0], ["Se", "6c", 0, 0, 0.256], ["Se", "18h", 0.163, 0.837, 0.5875]], "relaxed_in": "r²SCAN+rVV10", "starting_structure": "a calculated one from the Alexandria database"}, "ground_state": {"method": "r²SCAN+rVV10", "program": "our DFT code", "energy_above_hull_meV_per_atom": 19, "magnetic_order": "none"}, "run_times": {"this_property": ["Our DFT code, r²SCAN+rVV10 single point with Bader charges (15 atoms, 6×6×6 k-mesh): 18 s on 16 vCPUs (AMD EPYC)."]}}